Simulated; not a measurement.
{"formula": "NaPO3", "space_group": "P-1", "property": "effective masses", "method": {"name": "r²SCAN without spin–orbit coupling or phonons, as the bare bands' conductivity masses, averaged over each edge's carriers at 300 K", "program": "The DFT code and BoltzTraP2 26.3.1", "known_error": "We have no test on bands as narrow as its holes', whose masses depend strongly on the functional, and whose real carriers often hop as small polarons, while in our tests the electrons' masses of 12 semiconductors were 8% off HSE06's."}, "notes": ["A carrier's mass is the harmonic mean over directions.", "The distance to the next band is the least at one k-point, among the states within 0.1 eV of the edge.", "A density-of-states mass gives the effective density of states at 300 K, and can lie under the conductivity mass where a band isn't parabolic.", "Values are capped at 50 mₑ. A heavier mass is only rough, and the interpolation's noise can make it far too light.", "Coordinates of k are in the reciprocal axes of the conventional cell.", "The remaining notes are on the crystal's structure and ground state.", "The gap in r²SCAN is typically 20 to 30% too narrow, by our tests."], "values": {"electron_mass_mₑ": 0.54, "electron_masses_by_direction_mₑ": {"along a": 0.5, "at 11° from [01−1]": 0.54, "at 11° from [011]": 0.58}, "electron_density_of_states_mass_mₑ": 0.53, "effective_density_of_conduction_states_at_300_K_per_cm3": 9.7e+18, "conduction_bottom_at": "Γ", "distance_to_the_next_conduction_band_eV": 1.99, "hole_mass_mₑ": 17, "hole_masses_by_direction_mₑ": {"at 16° from [111]": 10, "at 9° from [10−1]": 15, "at 25° from [1−11]": "over 50"}, "hole_density_of_states_mass_mₑ": 15, "effective_density_of_valence_states_at_300_K_per_cm3": 1.4e+21, "valence_top_at": "zone-boundary point k = (0.5, 0.5, −0.5)", "distance_to_the_next_valence_band_eV": 0.0}, "structure": {"cell": {"a": 7.017, "b": 7.066, "c": 7.832, "alpha": 93.61, "beta": 103.12, "gamma": 90.01}, "sites": [["Na", "2i", 0.0551, 0.2516, 0.2799], ["Na", "2i", 0.256, 0.4769, 0.0148], ["Na", "2i", 0.4215, 0.7434, 0.7017], ["P", "2i", 0.0405, 0.7369, 0.3187], ["P", "2i", 0.2806, 0.9461, 0.1162], ["P", "2i", 0.3792, 0.2644, 0.6784], ["O", "2i", 0.0431, 0.5623, 0.2016], ["O", "2i", 0.1271, 0.7334, 0.5099], ["O", "2i", 0.132, 0.9133, 0.2424], ["O", "2i", 0.1772, 0.1839, 0.7105], ["O", "2i", 0.2424, 0.8062, 0.962], ["O", "2i", 0.2755, 0.1541, 0.0956], ["O", "2i", 0.3658, 0.2694, 0.4873], ["O", "2i", 0.4415, 0.4381, 0.7968], ["O", "2i", 0.4893, 0.9124, 0.247]], "relaxed_in": "r²SCAN", "starting_structure": "a calculated one from the Materials Project"}, "ground_state": {"method": "r²SCAN", "program": "dft", "energy_above_hull_meV_per_atom": 0, "magnetic_order": "none"}, "notes_on_the_results": {"notes": ["Holes, whose edge lies at the zone-boundary point k = (0.5, 0.5, −0.5): 10.3 mₑ at 16° from [111], 15.4 at 9° from [10−1] and 72 at 25° from [1−11], with a harmonic mean of 17.0. Their density-of-states mass, with all bands and valleys, is 14.9 mₑ. At the edge's own wavevector, the next band lies 0.09 eV lower. Among the states within 0.1 eV of the edge, that vertical distance falls to zero."]}, "run_times": {"this_property": ["r²SCAN single point with band energies, 5 runs (30 atoms, 24 k-points): from 14 s (bands at 74 k-points) to 43 s (bands at 302 k-points) on 16 vCPUs (AMD EPYC), summing to 2.3 min.", "BoltzTraP2, band interpolation and Boltzmann transport (30 atoms, 9 bands, 598 irreducible k-points): 7 s on 4 vCPUs (AMD EPYC).", "Together these used 37 vCPU-minutes."]}}